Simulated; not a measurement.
{"molecule": "SiF3(SH)", "what": "The cross section and rate for the ionisation of trifluoro(sulfanyl)silane by electrons, with its polarisability, in the gas", "formula": "HF3SSi", "ligands": {"SH": "sulfanyl"}, "about": "Each species is calculated as one molecule in vacuum, in its lowest form found. Molecules are chosen to fill series, and some have never been made.", "series": ["The ions of Si(SH)X3, in the gas", "The ions of SiF3X, in the gas", "The ions of SiFₙ(SH), in the gas", "The ions of SiF₄₋ₙ(SH)ₙ, in the gas"], "method": {"structure": "The lowest form found of the neutral, a singlet, from starts that the learned potential OrbMol-v2 proposed. It was relaxed in ωB97X-D3(BJ), in PySCF.", "cross_section": "The binary-encounter-Bethe (BEB) model of Kim and Rudd (Phys. Rev. A 50, 3954), a formula with no fitted constant, on the binding and kinetic energies of Hartree–Fock orbitals from PySCF 2.15.1. Those are in def2-TZVP. The level with the largest share (95%) of the orbital that ωB97X-D3(BJ)'s ion lacks is moved to ωB97M-V's vertical ionisation energy, as is any that lies above that, and the others keep Hartree–Fock's energies, which are often too deep. The rates depend strongly on those levels, so they're rougher than the peak. It's the total over all the ions that a collision gives, but leaves out excitation followed by autoionisation. Orbitals of like energies are listed together. Atoms beyond Ne have that basis uncontracted, and SBKJC core potentials, after Huo and Kim (Chem. Phys. Lett. 319, 576). Ionisation from those cores is left out.", "on_G₀W₀'s_levels": "The same sum, on ωB97X-D3(BJ)'s orbitals in that basis, with their binding energies from PySCF's G₀W₀ (density-fitted, by analytic continuation), and with no level moved. Each estimates a band of the photoelectron spectrum, without spin–orbit coupling, though beyond about 20 eV a real band often breaks up into satellites. Levels that DFT puts deeper than 40 eV only keep DFT's energies, and are marked so. A level's make-up is Löwdin's, in the free atoms' orbitals.", "dipole_and_polarisability": "ωB97M-V without its VV10 term, in PySCF, with all electrons in x2c-TZVPPall and diffuse functions. The polarisability is the electronic part alone, from the dipole in small static fields."}, "checks_against_measurements": ["On 13 measured peak cross sections of main-group molecules (etchants, CO2 and halides of Si, Ga, Ge and Sn), BEB on Hartree–Fock's levels is off by a mean of 1.54 Å² (20.6%), and it misses the limits that were set beforehand (20% in values, 50% in their differences, and 85% of those with the right sign). Its mean signed error is -9.8%, and its largest is 3.71 Å². Its differences between related molecules are 38% off, and 10 of the 11 that are clearly not zero have the right sign. On those 13, BEB on G₀W₀'s levels is off by 22.7%, and misses the limits too. On 7 more (alcohols, oxides of nitrogen and C2H2), which are too few to judge, the two are off by 12.5% and 20.6%, or 16.1% and 19.5% with a rough value for SiMe4.", "The rates, and the cross sections away from the peak, aren't checked.", "On 240 measured photoelectron bands up to 20 eV, of 50 small closed-shell molecules with no metal (matched in order), G₀W₀ is off by a mean of 0.24 eV (1.6%) and at most 1.0 eV, which passes the limit of 3% that was set beforehand. On 58 measured first bands of closed shells, many with heavy atoms, G₀W₀ is off by a mean of 0.15 eV (1.3%) and at most 0.5 eV, which passes the limit of 3% that was set beforehand. Radicals' aren't checked.", "On 16 measured polarisabilities (of hydrides, halides, three metallocenes and OsO4), ωB97M-V is off by a mean of 0.31 Å³ (3.6%), which passes the limit of 6% that was set beforehand, as do its trends. It had no case like this one, so this counts as unchecked."], "vertical_ionisation_energy_eV": {"ωB97M-V": 11.16, "PBE0-D3(BJ)": 11.09, "r²SCAN-D4": 11.02, "B2GP-PLYP-D3(BJ)": 11.11, "CCSD(T)": 11.22}, "Hartree–Fock_orbitals_[binding_eV,kinetic_eV,electrons]": [[11.5, 19.8, 2, "moved to the ionisation energy"], [13.8, 25.1, 2], [16.0, 27.0, 2], [18.0, 88.5, 2], [18.5, 84.6, 4], [19.2, 81.3, 4], [19.8, 71.0, 2], [20.6, 77.0, 4], [22.5, 68.1, 2], [27.6, 12.9, 2], [44.3, 102.5, 6], [716.3, 1013.4, 6]], "BEB_cross_section_Å²": {"12 eV": 0.109, "15 eV": 0.577, "20 eV": 1.69, "30 eV": 4.28, "50 eV": 6.9, "70 eV": 7.81, "100 eV": 8.03, "200 eV": 6.94, "500 eV": 4.38, "1000 eV": 2.74}, "its_peak": {"eV": 94, "Å²": 8.04}, "BEB_rate_coefficient_for_Maxwellian_electrons_m³_per_s": {"kT = 2 eV": {"value": 8.4e-17, "with_the_methods'_highest_and_lowest_ionisation_energies": [8.1e-17, 9e-17]}, "kT = 3 eV": {"value": 8.3e-16, "with_the_methods'_highest_and_lowest_ionisation_energies": [8.1e-16, 8.7e-16]}, "kT = 5 eV": {"value": 6.6e-15, "with_the_methods'_highest_and_lowest_ionisation_energies": [6.5e-15, 6.8e-15]}, "kT = 10 eV": {"value": 4.2e-14, "with_the_methods'_highest_and_lowest_ionisation_energies": [4.2e-14, 4.2e-14]}}, "on_G₀W₀'s_levels": {"G₀W₀_levels_[binding_eV,kinetic_eV,electrons,make-up]": [[11.2, 21.6, 2, "92% S 3p"], [13.3, 31.1, 2, "69% S 3p"], [15.3, 43.6, 2, "38% S 3p, 34% F 2p"], [15.9, 90.5, 2, "100% F 2p"], [16.3, 85.3, 2, "96% F 2p"], [16.5, 74.2, 2, "81% F 2p"], [17.1, 81.5, 4, "98% F 2p"], [17.8, 63.3, 2, "72% F 2p"], [18.6, 77.0, 4, "88% F 2p"], [20.4, 66.6, 2, "72% F 2p"], [24.1, 12.9, 2, "65% S 3s"], [38.1, 105.6, 4, "88% F 2s"], [38.9, 96.7, 2, "82% F 2s"], [674.4, 1012.8, 6, "100% F 1s", "DFT's"]], "BEB_cross_section_Å²": {"12 eV": 0.0945, "15 eV": 0.577, "20 eV": 2.04, "30 eV": 5.01, "50 eV": 7.87, "70 eV": 8.85, "100 eV": 9.06, "200 eV": 7.78, "500 eV": 4.89, "1000 eV": 3.05}, "its_peak": {"eV": 92, "Å²": 9.08}, "BEB_rate_coefficient_for_Maxwellian_electrons_m³_per_s": {"kT = 2 eV": 8.7e-17, "kT = 3 eV": 9.1e-16, "kT = 5 eV": 7.5e-15, "kT = 10 eV": 4.8e-14}, "agreement": "Its first level, at 11.22 eV, is 1% above ωB97M-V's vertical ionisation energy. Its peak is 13% above that on Hartree–Fock's levels, and its rate at kT = 3 eV is 10% above theirs."}, "in_ωB97M-V": {"dipole_moment_D": 1.58, "mean_polarisability_Å³": 6.43}, "atoms_in_ωB97X-D3(BJ)_Å": "Si 0.000 0.000 0.000; F 1.108 -0.936 -0.624; F -1.233 -0.890 0.416; F 0.634 0.624 1.305; S -0.679 1.451 -1.336; H 0.540 2.001 -1.453", "run_times": ["ωB97X-D3(BJ) relaxations of a neutral species, with its vibrations, and its single points in four functionals and with spin–orbit coupling, and its ions at that structure, its Hartree–Fock orbitals and its dipole in small fields, in PySCF (6 atoms): 193 s on 4 vCPUs (Intel Xeon).", "ωB97X-D3(BJ) single points of a neutral and its cation, with the neutral's Hartree–Fock orbitals and G0W0 levels, in PySCF (6 atoms): 47 s on 4 vCPUs (AMD EPYC)."]}